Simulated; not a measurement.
{"formula": "PbCrO3", "space_group": "Pm-3m", "property": "Bader charges", "method": {"name": "r²SCAN+U (U = 1 eV on Cr), with Bader's analysis of the density", "program": "our DFT code", "known_error": "In our tests on over 100 crystals, our DFT code's and VASP's mean charges of an element differed by 0.01 e in the median, and by about 0.3 e at most, in perchlorates, where our DFT code's match a calculation with all the electrons."}, "notes": ["A Bader charge is not an oxidation state: in a salt it's usually smaller, and in an alloy it also counts how the atoms share the space.", "Our own script averages the atoms' charges, and gives any maximum of the density on a bond between two like atoms of a non-metal or metalloid to those atoms.", "Electrons between the atoms, as in an electride, count as an atom's unless the density has a maximum there.", "The values leave out spin–orbit coupling.", "The remaining notes are on the crystal's structure and ground state.", "r²SCAN+U can choose the wrong magnetic order, or give one to a crystal that really has none."], "caution": "The crystal's structure or ground state is in some doubt; see the notes after the results.", "structure": {"cell": {"a": 3.854}, "sites": [["Pb", "1a", 0, 0, 0], ["Cr", "1b", 0.5, 0.5, 0.5], ["O", "3c", 0, 0.5, 0.5]], "relaxed_in": "r²SCAN+U (U = 1 eV on Cr)", "starting_structure": "a calculated one from the Materials Project"}, "values": {"mean_charges_e": {"Pb": 1.5, "Cr": 2.04, "O": -1.18}, "mean_basin_volumes_Å3": {"Pb": 17.5, "Cr": 6.8, "O": 11.0}}, "ground_state": {"method": "r²SCAN+U", "program": "our DFT code", "energy_above_hull_meV_per_atom": 137, "magnetic_order": "ferromagnetic"}, "notes_on_the_results": {"notes": ["The remaining notes are on the crystal's structure and ground state.", "The Cr ions lie on a symmetry axis and, by a rough count from the net moment, may have their d level partly filled. Uniform strains that split it led to no clearly lower state, but no run started from a Jahn–Teller distortion that alternates from ion to ion. So r²SCAN+U could have missed a gap that needs such a distortion, or an order of the orbitals or charges.", "The crystal comes out as a metal with its U, which suits insulators: a U favours moments, and an order of charges or orbitals that would open a gap can be missed."]}, "run_times": {"this_property": ["Our DFT code, r²SCAN+U single point with Bader charges (5 atoms, 2,048 k-points, spin-polarised): 18 s on 4 vCPUs (AMD EPYC)."]}}